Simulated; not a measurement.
{"formula": "TaV2AuN", "space_group": "P4/mmm", "property": "magnetic ordering temperature, exchange couplings and magnons", "method": {"name": "r²SCAN linear response, with a classical Monte Carlo", "program": "The DFT code and UppASD 6.0.2"}, "notes": ["The spins are turned slightly, with all the electrons free to relax, and the energy is mapped on E = −Σ J e·e over pairs of unit vectors, so a positive J favours parallel spins.", "The model leaves out anisotropy, which can hold a collinear order against a small gain.", "The Curie–Weiss temperature is much rougher than an ordering temperature, and can have the wrong sign where couplings compete.", "A coupling's neighbours are the number of such pairs that an atom of its first site has, on average.", "The values leave out spin–orbit coupling.", "The remaining notes are on the crystal's structure and ground state.", "r²SCAN can give a metal moments that are too large, or that the real one lacks, and can choose the wrong order."], "caution": "Some of these results are doubtful; see the notes after them.", "structure": {"cell": {"a": 4.038, "c": 4.197}, "sites": [["Ta", "1a", 0, 0, 0], ["V", "2e", 0, 0.5, 0.5], ["Au", "1c", 0.5, 0.5, 0], ["N", "1b", 0, 0, 0.5]], "relaxed_in": "r²SCAN", "starting_structure": "a calculated one from the Alexandria database"}, "values": {"neel_temperature_K": null, "mean_field_temperature_K": null, "curie_weiss_temperature_K": -440, "model_keeps_the_order": false, "magnon_bandwidth_meV": null, "mean_spins_with_what_they_induce_μB": {"V": 1.9}, "chief_couplings": [{"pair": "V–V", "distance_Å": 2.85, "neighbours": 2, "spins": "opposed", "J_meV": -52.7}, {"pair": "V–V", "distance_Å": 2.85, "neighbours": 2, "spins": "parallel", "J_meV": 9.0}, {"pair": "V–V", "distance_Å": 4.04, "neighbours": 2, "spins": "opposed", "J_meV": -32.8}, {"pair": "V–V", "distance_Å": 4.04, "neighbours": 2, "spins": "opposed", "J_meV": 11.4}, {"pair": "V–V", "distance_Å": 4.2, "neighbours": 2, "spins": "parallel", "J_meV": 34.9}, {"pair": "V–V", "distance_Å": 5.08, "neighbours": 4, "spins": "parallel", "J_meV": -2.0}, {"pair": "V–V", "distance_Å": 5.08, "neighbours": 4, "spins": "opposed", "J_meV": 0.6}, {"pair": "V–V", "distance_Å": 5.71, "neighbours": 2, "spins": "parallel", "J_meV": -8.5}, {"pair": "V–V", "distance_Å": 5.71, "neighbours": 2, "spins": "parallel", "J_meV": 6.3}, {"pair": "V–V", "distance_Å": 5.82, "neighbours": 4, "spins": "opposed", "J_meV": -8.5}, {"pair": "V–V", "distance_Å": 5.82, "neighbours": 4, "spins": "opposed", "J_meV": -2.6}]}, "ground_state": {"method": "r²SCAN", "program": "dft", "energy_above_hull_meV_per_atom": 20, "magnetic_order": "antiferromagnetic"}, "notes_on_the_results": {"notes": ["In this calculation it is a metal.", "All of one atom's couplings add up to: V +266 meV. In such a sum each counts as positive where it favours this order. The model fades them out between 12 and 24 Å, and each sum is of the faded ones, though the chief couplings are given whole. Pairs that the crystal's symmetry relates have different couplings in this order, which no Heisenberg model on a rigid lattice would give. One cause may be that the order strains the cell, so that the pairs' lengths differ from those listed by up to 0.04 Å. The couplings are therefore averaged for all but the magnons, and then add up to: V +158 meV. In the model, parallel spins lie 136 meV per spin above this order, with the structure held.", "Cooled in UppASD, the model ends in a spiral or canted state, 11 meV per spin below this order. That gain is 12.7% of the cooled state's energy. In that state the V–V pairs at 4.04 Å that are opposed in this order have a mean cosine of 0.00, and the V–V pairs at 5.82 Å that are opposed in this order have a mean cosine of 0.00.", "In a classical Monte Carlo (UppASD) the cooled state orders at 434 K, against 701 K in mean field. Since that state isn't the collinear order that was calculated, neither of its temperatures is given as a value. Couplings from small turns may not hold so far from the calculated order, so they suggest only that turning some spins would lower it.", "The response is on a k-mesh of 686 points, with a smearing of 0.1 eV.", "A metal's distant couplings converge slowly. In our test on 142 metals of up to 16 atoms, by the force theorem, a k-mesh 1.5 times as fine, with the couplings faded out by 36 Å, changed the mean-field temperature by a median 1%. It changed those stiffnesses and magnon speeds that we would give as values by a median 3%, and one in ten by over 14%, and it reversed the order's stability against small turns in 9 of the metals.", "The remaining notes are on the crystal's structure and ground state.", "In its magnetic order, a distortion strains the crystal by up to 0.7%, which is averaged out in the structure that is given."]}, "run_times": {"this_property": ["r²SCAN single point (10 atoms, 120 k-points, spin-polarised, light settings): 15 s on 4 vCPUs (Intel Xeon).", "r²SCAN single point with exchange couplings (10 atoms, 686 k-points, spin-polarised): 8.4 min on 8 vCPUs (Intel Xeon).", "UppASD, classical Heisenberg Monte Carlo temperature scan with the model's ground state and spin waves (4 spins and 3,364 couplings per cell, supercells of some thousands of spins): 10 min on 4 vCPUs (AMD EPYC).", "Together these used 1.8 vCPU-hours."]}}